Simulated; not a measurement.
{"formula": "Ti6TaIr5", "space_group": "Cmmm", "property": "Bader charges", "method": {"name": "r²SCAN, with Bader's analysis of the density", "program": "our DFT code", "known_error": "In our tests on over 100 crystals, our DFT code's and VASP's mean charges of an element differed by 0.01 e in the median, and by about 0.3 e at most, in perchlorates, where our DFT code's match a calculation with all the electrons."}, "notes": ["Sites are numbered by element in the order of the structure's list, and are given only where an element's atoms differ by 0.05 e or more.", "A Bader charge is not an oxidation state: in a salt it's usually smaller, and in an alloy it also counts how the atoms share the space.", "Our own script averages the atoms' charges, and gives any maximum of the density on a bond between two like atoms of a non-metal or metalloid to those atoms.", "Electrons between the atoms, as in an electride, count as an atom's unless the density has a maximum there.", "The values leave out spin–orbit coupling."], "values": {"mean_charges_e": {"Ti": 1.45, "Ta": -0.19, "Ir": -1.7}, "charges_of_unlike_sites_e": {"Ti1": 1.4, "Ti2": 1.48, "Ir1": -1.76, "Ir2": -1.88, "Ir3": -1.5}, "mean_basin_volumes_Å3": {"Ti": 9.2, "Ta": 17.9, "Ir": 21.7}}, "structure": {"cell": {"a": 4.326, "b": 12.977, "c": 6.457}, "sites": [["Ti", "4k", 0, 0, 0.2495], ["Ti", "8n", 0, 0.3328, 0.2475], ["Ta", "2b", 0.5, 0, 0], ["Ir", "2c", 0.5, 0, 0.5], ["Ir", "4i", 0, 0.1693, 0], ["Ir", "4j", 0, 0.1669, 0.5]], "relaxed_in": "r²SCAN", "starting_structure": "a calculated one from the Alexandria database"}, "ground_state": {"method": "r²SCAN", "program": "our DFT code", "energy_above_hull_meV_per_atom": 26, "magnetic_order": "none"}, "run_times": {"this_property": ["Our DFT code, r²SCAN single point with Bader charges (12 atoms, 480 k-points): 61 s on 4 vCPUs (AMD EPYC)."]}}